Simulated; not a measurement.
{"formula": "Tl2Te", "space_group": "C2/c", "property": "relaxed structure and ground state", "method": {"name": "PBEsol", "program": "VASP 6.6.1", "in_general": "The crystal is relaxed with density functional theory in VASP, a plane-wave PAW code, using PBEsol, a GGA functional, with spin. DFT starts from a learned potential's guess (PET-MAD or PET-OMat) where that lies near the starting structure, and from the starting structure too where the guess goes far. A few collinear magnetic orders are tried wherever a moment survives, and the relaxation keeps the starting symmetry unless such an order lowers it. All this is at 0 K, for perfectly ordered crystals, without zero-point energy, spin–orbit coupling, a Hubbard U or long-range dispersion forces. VASP gives the energies, forces and stresses, and our own optimiser moves the atoms and the cell, with the stress corrected for the finite cutoff.", "caveats": ["Spin–orbit coupling, which is left out, may narrow or close this gap. In our tests on 202 insulators with thallium, pooled over methods from PBE and r²SCAN to hybrids and G₀W₀, it took 0.15 eV off the gap in the median, and up to 1.0."]}, "values": {"volume_Å3_per_atom": 32.02, "density_g_per_cm3": 9.27, "formation_energy_eV_per_atom": -0.244, "band_gap_eV": 0.31, "least_direct_gap_eV": 0.41, "magnetic_order": "none"}, "structure": {"cell": {"a": 15.637, "b": 8.886, "c": 30.921, "beta": 100.35}, "sites": [["Tl", "8f", 0.0069, 0.234, 0.1442], ["Tl", "8f", 0.0404, 0.267, 0.8083], ["Tl", "8f", 0.0852, 0.0979, 0.5864], ["Tl", "8f", 0.0821, 0.4147, 0.9299], ["Tl", "8f", 0.105, 0.4362, 0.24], ["Tl", "8f", 0.1345, 0.4725, 0.0372], ["Tl", "8f", 0.1428, 0.078, 0.0006], ["Tl", "8f", 0.1471, 0.0493, 0.6956], ["Tl", "8f", 0.1959, 0.0925, 0.3122], ["Tl", "8f", 0.2116, 0.2353, 0.4383], ["Tl", "8f", 0.2192, 0.2366, 0.1207], ["Te", "4e", 0, 0.0974, 0.25], ["Te", "8f", 0.0334, 0.2451, 0.4831], ["Te", "8f", 0.1023, 0.4196, 0.6301], ["Te", "8f", 0.1131, 0.0685, 0.8949], ["Te", "8f", 0.1617, 0.4301, 0.352], ["Te", "8f", 0.2317, 0.2558, 0.7739]], "relaxed_in": "PBEsol", "starting_structure": "a measured one from the Crystallography Open Database", "before_relaxation": {"space_group": "C2/c", "cell": {"a": 15.662, "b": 8.987, "c": 31.196, "beta": 100.76}, "sites": [["Tl", "8f", 0.0086, 0.2388, 0.1425], ["Tl", "8f", 0.0395, 0.2594, 0.8078], ["Tl", "8f", 0.083, 0.0902, 0.5849], ["Tl", "8f", 0.083, 0.4103, 0.9298], ["Tl", "8f", 0.1055, 0.4425, 0.2383], ["Tl", "8f", 0.1348, 0.4749, 0.036], ["Tl", "8f", 0.1456, 0.0757, 0.0003], ["Tl", "8f", 0.1486, 0.0452, 0.695], ["Tl", "8f", 0.195, 0.0964, 0.3124], ["Tl", "8f", 0.2144, 0.2439, 0.4379], ["Tl", "8f", 0.2205, 0.2372, 0.1204], ["Te", "4e", 0, 0.0988, 0.25], ["Te", "8f", 0.0317, 0.2437, 0.4825], ["Te", "8f", 0.1048, 0.41, 0.6284], ["Te", "8f", 0.1131, 0.0634, 0.895], ["Te", "8f", 0.1584, 0.434, 0.3511], ["Te", "8f", 0.2307, 0.2498, 0.774]]}}, "measured": ["Measured at 293 K: a = 15.662 Å, b = 8.987 Å, c = 31.196 Å and β = 100.76° (Černý et al., Acta Crystallographica C, 2002; COD 2012689). The relaxed volume is 2.0% smaller. In the measured cell, the relaxed fractional coordinates put every atom within 0.12 Å of its measured place."], "notes_on_the_results": {"notes": ["Relaxed Tl₂Te: space group C2/c, 66 atoms in the primitive cell, 32.02 Å³ per atom, 9.27 g/cm³", "Neighbours: Tl1 has 5 Te at 3.18 to 3.87 Å and 7 Tl at 3.52 to 3.97 Å [1 more Te at 4.40 Å]. Tl2 and Tl5 have 5 Te at 3.16 to 3.70 Å and 4 Tl at 3.45 to 3.63 Å. Tl3 and Tl10 have 3 Te at 3.15 to 3.41 Å and 6 Tl at 3.34 to 3.88 Å [more Te from 3.99 Å]. Tl4 has 5 Te at 3.14 to 3.81 Å and 8 Tl at 3.31 to 3.97 Å. Tl6 has 3 Te (1 at 3.15, 1 at 3.26 and 1 at 3.28 Å) and 4 Tl at 3.31 to 3.69 Å. Tl7 has 3 Te (1 at 3.22, 1 at 3.25 and 1 at 3.34 Å) and 4 Tl at 3.34 to 3.73 Å. Tl8 has 4 Te at 3.13 to 3.57 Å and 5 Tl at 3.37 to 3.77 Å [1 more Te at 3.86 Å]. Tl9 has 6 Te at 3.31 to 3.40 Å and 6 Tl at 3.77 to 4.00 Å [TlTe₆ octahedron]. Tl11 has 4 Te at 3.21 to 3.60 Å and 4 Tl at 3.40 to 3.74 Å. Te1 has 10 Tl at 3.31 to 3.70 Å. Te2 has 10 Tl at 3.25 to 3.99 Å. Te3 has 8 Tl at 3.14 to 3.63 Å. Te4 and Te6 have 8 Tl at 3.13 to 3.43 Å. Te5 has 8 Tl at 3.16 to 3.57 Å.", "DFT ends in this structure both from the starting structure and from a learned potential's guess.", "Formation energy: −0.244 eV per atom, from hcp Tl (space group P6_3/mmc) and trigonal Te (space group P3_121).", "Magnetism: no moments survive from a start with parallel spins.", "Band gap (PBEsol): 0.31 eV, indirect, from Γ to a point near k = (0.97, 0.06, 0.11). The least direct gap is 0.41 eV, at a point near k = (0, 0.05, 0). Spin–orbit coupling, which is left out, may narrow or close this gap. In our tests on 202 insulators with thallium, pooled over methods from PBE and r²SCAN to hybrids and G₀W₀, it took 0.15 eV off the gap in the median, and up to 1.0. Here k is in the reciprocal axes of the conventional cell."]}, "run_times": {"this_calculation": ["The learned potential PET-MAD, first guess at the structure, which DFT may not use (66 atoms): 12 s on 4 vCPUs (Intel Xeon).", "VASP, PBEsol single point, 2 runs (66 atoms, 4 k-points, spin-polarised, light settings): 30 to 31 min each on 32 vCPUs.", "The learned potential PET-OMat, finite-difference Hessian to precondition DFT's relaxation, 3 runs (66 atoms): 17 to 26 s each on 4 vCPUs (Intel Xeon), summing to 68 s.", "VASP, PBEsol relaxation, 3 runs (66 atoms): from 60 min (4 k-points, 4 steps) to 1.8 h (9 k-points, 6 steps) on 32 vCPUs (AMD EPYC), summing to 3.9 h.", "VASP, PBEsol single point with band energies (66 atoms, 12 k-points, bands at 119 k-points): 4.8 h on 32 vCPUs (AMD EPYC).", "Together these used 312 vCPU-hours."]}}